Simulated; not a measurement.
{"formula": "MgGaAlTe3Se", "space_group": "P1", "property": "spin–orbit splittings at the band edges", "method": {"name": "r²SCAN with spin–orbit coupling", "program": "dft", "known_error": "In our tests on 11 semiconductors with no atom heavier than tellurium, r²SCAN's split-off energies were typically 5% under the measured ones (in Carrier and Wei, arXiv:cond-mat/0403409), while its gaps are usually too narrow, and its spin splittings have had only one test against measurement (Sakano et al., arXiv:1205.3005)."}, "notes": ["The bands, and so the gap, were made self-consistent with spin–orbit coupling, with no atom moved.", "Coordinates of k are in the reciprocal axes of the conventional cell.", "The remaining notes are on the crystal's structure and ground state.", "The gap in r²SCAN+rVV10 is typically 20 to 30% too narrow, by our tests.", "With spin–orbit coupling a gap in r²SCAN+rVV10 is usually too narrow, so it needn't be nearer the real one than the gap without."], "structure": {"cell": {"a": 6.045, "b": 6.12, "c": 7.111, "alpha": 115.19, "beta": 113.92, "gamma": 90.94}, "sites": [["Mg", "1a", 0, 0, 0], ["Ga", "1a", 0.4735, 0.4727, 0.9912], ["Al", "1a", 0.2389, 0.712, 0.4775], ["Te", "1a", 0.0914, 0.5681, 0.7147], ["Te", "1a", 0.5966, 0.1132, 0.7126], ["Te", "1a", 0.8517, 0.858, 0.2654], ["Se", "1a", 0.377, 0.3757, 0.2534]], "relaxed_in": "r²SCAN+rVV10", "starting_structure": "a calculated one from the Open Quantum Materials Database"}, "values": {"r²SCAN_gap_without_the_coupling_eV": 1.95, "r²SCAN_gap_with_the_coupling_eV": 1.75, "valence_top_at": "near k = (0.03, −0.03, 0.02)", "conduction_bottom_at": "zone-boundary point k = (0, 0, 0.5)", "valence_spin_splitting_meV": 21, "valence_spin_splitting_coefficient_α_eV_Å": 0.28, "conduction_spin_splitting_meV": 0, "conduction_spin_splitting_coefficient_α_eV_Å": 0.17}, "ground_state": {"method": "r²SCAN+rVV10", "program": "dft", "energy_above_hull_meV_per_atom": 27, "magnetic_order": "none"}, "notes_on_the_results": {"notes": ["Without the coupling, neither edge is a threefold level that lies clear of the other bands, so no split-off energy is given.", "Spins at the valence edge: the band's two branches lie 21 meV apart. The edge lies 0.049 Å⁻¹ from Γ, where time reversal makes them meet, and 3.0 meV higher than the band there. Near Γ they part by 2αk, with a linear coefficient α of 0.28 eV Å roughly along [0 3 1] and next to nothing across it. The edge's offset is partly in a direction with less splitting, and parts the levels only as 0.036 Å⁻¹ would at the largest α. The spins keep mostly to one axis, along [1 0 1]. Their component along it makes up 100% of their squared length, with each direction of k weighted by its splitting squared. Rashba's pattern makes up 43% of the spins' squared length, with the same weights.", "Spins at the conduction edge: the band's two branches lie within 1 meV of each other. Near the zone-boundary point k = (0, 0, 0.5) they part by 2αk, with a linear coefficient α of 0.17 eV Å roughly along [1 3 2] and next to nothing across it. The spins keep mostly to one axis, roughly along [3 −1 1]. Their component along it makes up 92% of their squared length, with each direction of k weighted by its splitting squared. Rashba's pattern makes up 60% of the spins' squared length, with the same weights."]}, "run_times": {"this_property": ["r²SCAN single point, 2 runs (7 atoms): 14 s (48 k-points) and 49 s (180 k-points) on 4 vCPUs (AMD EPYC).", "r²SCAN single point with band energies (7 atoms, 48 k-points, bands at 197 k-points): 13 s on 16 vCPUs (AMD EPYC).", "r²SCAN single point with band energies, 2 runs (7 atoms, 48 k-points): 16 s (bands at 15 k-points) and 30 s (bands at 82 k-points) on 4 vCPUs (AMD EPYC).", "r²SCAN+SOC single point with band energies (7 atoms, 48 k-points, with a search for the band edges over many further k-points): 33 s on 16 vCPUs (AMD EPYC).", "Together these used 20 vCPU-minutes."]}}